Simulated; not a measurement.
{"formula": "Rb2Sr2UO6", "space_group": "C2/m", "property": "refractive index and optical absorption", "method": {"name": "r²SCAN by independent particles, moved to HSE06's gap, without excitons, local fields, phonons or spin–orbit coupling", "program": "dft", "known_error": "In our tests on 54 crystals with direct gaps over 1.2 eV, it missed the refractive index measured below the gap by 3% on average, while Abbe numbers were about a quarter too high, and absorption near the edge was often only half the measured."}, "notes": ["The onsets share the error of HSE06's gap. In our three tests on gaps that end in an empty f level, HSE06 without spin–orbit coupling lay 0 to 1.1 eV above the measured optical gap.", "Coordinates of k are in the reciprocal axes of the conventional cell.", "The remaining notes are on the crystal's structure and ground state.", "Where empty 5f levels set the gap, that in r²SCAN can be far narrower than a hybrid functional's, and we haven't tested it against measurement.", "With spin–orbit coupling a gap in r²SCAN is usually too narrow, so it needn't be nearer the real one than the gap without."], "caution": "Some of these results are doubtful; see the notes after them.", "structure": {"cell": {"a": 6.35, "b": 10.7, "c": 6.878, "beta": 107.79}, "sites": [["Rb", "4g", 0, 0.172, 0], ["Sr", "4h", 0, 0.337, 0.5], ["U", "2c", 0, 0, 0.5], ["O", "4i", 0.2177, 0, 0.3248], ["O", "8j", 0.1952, 0.1459, 0.6696]], "relaxed_in": "r²SCAN", "starting_structure": "a calculated one from the Alexandria database"}, "values": {"refractive_index_at_long_wavelengths": 1.75, "electronic_permittivity": 3.06, "refractive_index_at_589_nm": 1.78, "refractive_index_at_589_nm_by_polarisation": {"perpendicular to the ab plane": 1.73, "along a": 1.79, "along b": 1.81}, "birefringence_at_long_wavelengths": 0.074, "birefringence_at_589_nm": 0.081, "abbe_number": 35, "onset_of_direct_absorption_at_1_per_μm_eV": 4.85, "onset_above_band_gap_eV": 0.62, "onset_of_direct_absorption_at_10_per_μm_eV": 5.18, "direct_absorption_at_589_nm_per_μm": 0, "efficiency_of_an_ideal_solar_cell_0.5_μm_thick_by_direct_absorption_percent": 0.0}, "ground_state": {"method": "r²SCAN", "program": "dft", "energy_above_hull_meV_per_atom": 13, "magnetic_order": "none"}, "notes_on_the_results": {"notes": ["Every transition is moved up by 1.64 eV, which makes the least direct gap 4.24 eV, as in HSE06. That is also its band gap, to within 0.02 eV.", "The transition across r²SCAN's least direct gap, at a point near k = (0.38, 1, −0.2), is forbidden or nearly so: its Kane energy 2|p|²/m is under 0.01 eV. No transition at that point up to 3.0 eV higher has a mean Kane energy of 1 eV.", "Direct absorption that is under 1 per μm, but can still matter in a thick piece, begins at the least direct gap of 4.24 eV.", "Some polarisation reaches 1 per μm at 4.29 eV, but from 4.35 to 4.82 eV none does, and only at 5.11 eV do they all. The first polarisation lies along b and the last at 9° from c, 90° apart. In between, the strongest absorption falls back to 0.17 per μm, at 4.62 eV.", "Up to 11 eV, the mean ε₂, smoothed by 0.1 eV, has peaks of 2.8 at 5.7 eV, 1.5 at 6.6 eV, 4.6 at 7.6 eV and 3.8 at 8.6 eV.", "With an empty 5f shell, the real absorption can begin far under HSE06's gap. UO₃'s begins about 1 eV under it (Wei et al., Chem. Sci. 16, 6744, 2025), and uranyl salts absorb from 2.5 eV (Skrodzki et al., Sci. Rep. 8, 11629, 2018), though our HSE06 gives UO₂F₂ a gap of 5.0 eV. If p, d or f levels of uranium form a band edge, spin–orbit coupling mixes them, which can brighten a weak or forbidden transition, though not one that parity forbids, and can shrink the spread between polarisations. r²SCAN misplaces the f levels of uranium, so the transitions from or to them are unreliable.", "Spin–orbit coupling, which is left out, narrows the least direct gap by 0.35 eV, and may move the onsets by as much.", "A weaker band lies below the main absorption, and the onset at 1 per μm may be either's."]}, "run_times": {"this_property": ["HSE06 single point with band energies (11 atoms, 45 k-points, bands at 7 k-points): 2.2 min on 16 vCPUs (Intel Xeon).", "r²SCAN single point with independent-particle optics (11 atoms, 84 k-points, 110 bands, k·p interpolation between the k-points): 1.8 min on 4 vCPUs (Intel Xeon).", "r²SCAN single point with independent-particle optics (11 atoms, 84 k-points, 1 k-point for the optics, 43 empty bands): 40 s on 4 vCPUs (Intel Xeon).", "Together these used 46 vCPU-minutes."]}}